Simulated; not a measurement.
{"formula": "Mg2C", "space_group": "Fm-3m", "property": "point defect", "of": {"defect": "C vacancy"}, "method": {"name": "DD-RSH-CAM supercell at one k-point, with the atoms held where r²SCAN left them after a search in PBEsol, and corrected for its size", "program": "VASP 6.6.1, with our DFT code for the band gap and the permittivities, and pydefect 0.10.1 for the correction", "known_error": "Seven anion vacancies' levels were 0.2 eV from measured ones on average."}, "notes": ["Charges from +4 to +2 were calculated, in a supercell of 60 atoms whose images lie 10.1 Å apart. There, at one mean-value k-point, away from Γ, VASP relaxed five defect structures with PBEsol, and then, with r²SCAN, the best at each charge that the defect held. A relaxation stops, often at its first step in the second functional, once it is predicted to gain under 4 meV more in the first or 8 meV in the second, and that gain is counted. One that runs out of steps may have up to 50 meV left. The size correction (after Kumagai and Oba) uses a static permittivity of 15.1.", "A shallow level's depth isn't the hybrid's own, since the model takes its mass and permittivity from the study in r²SCAN.", "The remaining notes are on the crystal's structure and ground state.", "The gap in r²SCAN is typically 20 to 30% too narrow, by our tests."], "caution": "Some of these results are doubtful; see the notes after them.", "structure": {"cell": {"a": 5.422}, "sites": [["Mg", "8c", 0.25, 0.25, 0.25], ["C", "4a", 0, 0, 0]], "relaxed_in": "r²SCAN", "starting_structure": "a calculated one from the Materials Cloud three-dimensional crystals database, as copied in the data set Massive Atomic Diversity"}, "values": {"host_band_gap_eV": 1.55, "stable_charges": [2, 1, 0], "further_charges_may_be_stable": true, "transition_levels": [{"charges": "+2/+1", "above_valence_band_eV": 1.48, "below_conduction_band_eV": 0.07, "kind": "shallow donor"}, {"charges": "+1/0", "above_valence_band_eV": 1.53, "below_conduction_band_eV": 0.02, "kind": "shallow donor"}]}, "ground_state": {"method": "r²SCAN", "program": "our DFT code", "energy_above_hull_meV_per_atom": 161, "magnetic_order": "none"}, "notes_on_the_results": {"notes": ["VASP then ran DD-RSH-CAM on two of the defect's structures and on the perfect cell, with the atoms held. Those are the states that were stable in r²SCAN or might become so, and the hybrid hasn't tested any other charge. The valence-band top is the perfect cell's highest level, moved by r²SCAN's step from its k-point to the true top, and the gap of 1.5 eV is DD-RSH-CAM's by our DFT code. DD-RSH-CAM's share of exact exchange falls from 100% at short range to 13% at long range, which is the inverse of the crystal's electronic permittivity, and is half way between at 0.4 Å.", "As the Fermi level rises through the gap, the defect's charge goes from +2 to +1, then 0. (+2/+1) is shallow: no supercell had that charge, and a hydrogen-like model with a calculated band mass of 0.27 free-electron masses binds it by roughly 0.065 eV. (+1/0) is shallow: no supercell had that charge, and a hydrogen-like model with a calculated band mass of 0.27 free-electron masses binds it by roughly 0.016 eV. No negative state was found to be stable in the gap.", "Counting from the valence-band top, the study from r²SCAN's energies, in HSE06's gap of 1.4 eV, has (+2/+1) shallow, about 0.065 eV from the conduction-band bottom by a hydrogen-like model; (+1/0) shallow, about 0.016 eV from the conduction-band bottom by a hydrogen-like model.", "At a charge of +2, its 8 nearest Mg (at first 2.35 Å away) move about 0.15 Å outwards.", "No run was made at a charge of +1 and 0, so a deeper state there isn't ruled out. No run was made at a negative charge, since the search stops where PBEsol shows no level of the defect's own for more electrons, so such a state isn't ruled out."]}, "run_times": {"this_property": ["Our DFT code, r²SCAN DFPT permittivity and Born charges with their ground state (3 atoms, 7×7×7 k-mesh, further k-points of its own for the field's response): 6 s on 4 vCPUs (Intel Xeon 6975P-C).", "Our DFT code, RPA@r²SCAN dielectric matrix at one q-point with its ground state (3 atoms, 2×2×2 k-mesh, 358 empty bands, 150 eV screening cutoff): 2 s on 4 vCPUs (AMD EPYC).", "Our DFT code, DD-RSH-CAM single point (3 atoms, 7×7×7 k-mesh): 6 s on 16 vCPUs (AMD EPYC).", "Our DFT code, DD-RSH-CAM's screened stand-in single point with band energies (3 atoms, 7×7×7 k-mesh, bands at 3 k-points): 13 s on 16 vCPUs (AMD EPYC).", "Our DFT code, r²SCAN single point (3 atoms, 6×6×6 k-mesh): 4 s on 4 vCPUs (AMD EPYC).", "Our DFT code, HSE06 single point with band energies, 2 runs (3 atoms, 7×7×7 k-mesh): 7 s (bands at 1 k-point) and 10 s (bands at 3 k-points) on 16 vCPUs (AMD EPYC).", "Our DFT code, r²SCAN single point with band energies (3 atoms, 432 k-points, bands at 4 k-points): 4 s on 4 vCPUs (AMD EPYC).", "Our DFT code, r²SCAN DFPT Γ-point phonons, permittivity and Born charges with their ground state (3 atoms, 7×7×7 k-mesh, further k-points of its own for the field's response): 9 s on 4 vCPUs (AMD EPYC).", "pydefect, finite-size charge corrections, 10 runs: 2 to 3 s each on 4 vCPUs, summing to 22 s.", "Its runs, timed or not, include those on the perfect crystal, and the semilocal search for the defect's structures."]}}